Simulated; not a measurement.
{"formula": "Na2TmSbS4", "space_group": "P2/m", "property": "effective masses", "method": {"name": "r²SCAN without spin–orbit coupling or phonons, as the bare bands' conductivity masses, averaged over each edge's carriers at 300 K", "program": "Our DFT code and BoltzTraP2 26.3.1", "known_error": "We have no test with 4f electrons in the core, and in our tests against HSE06 with spin–orbit coupling, r²SCAN's mean masses were 8% off for the electrons of 12 semiconductors and 13% off for the holes of nine, which were mostly too light."}, "notes": ["A carrier's mass is the harmonic mean over directions.", "The distance to the next band is the least at one k-point, among the states within 0.1 eV of the edge.", "Spin–orbit coupling on its heavy atoms can change the masses markedly.", "Real 4f levels, which are left out, can lie within the gap, and then take the place of a band edge.", "Coordinates of k are in the reciprocal axes of the conventional cell.", "The remaining notes are on the crystal's structure and ground state.", "Tm is calculated as trivalent, with its 4f electrons held in the core, so their moment and levels are left out. Its PAW file is pslibrary's, regenerated with an added f projector that was set by agreement with VASP.", "Tm's empty 4f level may really lie below the conduction band, and narrow the gap.", "The gap in r²SCAN is typically 20 to 30% too narrow, by our tests.", "The ground state's values with spin–orbit coupling are our DFT code's without it, plus the changes that VASP finds in r²SCAN, since our DFT code can't add it with our PAW files that hold 4f electrons in the core."], "values": {"electron_mass_mₑ": 0.42, "electron_masses_by_direction_mₑ": {"along b": 0.22, "at 2° from a": 0.45, "at 2° from the normal to the ab plane": 2.5}, "electron_density_of_states_mass_mₑ": 0.7, "effective_density_of_conduction_states_at_300_K_per_cm3": 1.5e+19, "conduction_bottom_at": "zone-boundary point k = (0, 0, 0.5)", "distance_to_the_next_conduction_band_eV": 0.58, "hole_mass_mₑ": 0.65, "hole_masses_by_direction_mₑ": {"at 3° from a": 0.29, "along b": 1.4, "at 3° from the normal to the ab plane": 2.0}, "hole_density_of_states_mass_mₑ": 1.1, "effective_density_of_valence_states_at_300_K_per_cm3": 2.8e+19, "valence_top_at": "zone-boundary point k = (0, 0.5, 0)", "distance_to_the_next_valence_band_eV": 1.18}, "structure": {"cell": {"a": 6.873, "b": 3.935, "c": 6.996, "beta": 108.88}, "sites": [["Na", "1a", 0, 0, 0], ["Na", "1e", 0.5, 0.5, 0], ["Tm", "1f", 0, 0.5, 0.5], ["Sb", "1g", 0.5, 0, 0.5], ["S", "2m", 0.238, 0, 0.7255], ["S", "2n", 0.251, 0.5, 0.2705]], "relaxed_in": "r²SCAN", "starting_structure": "a calculated one from the Alexandria database"}, "ground_state": {"method": "r²SCAN", "program": "our DFT code", "energy_above_hull_meV_per_atom": 29, "magnetic_order_without_4f_moments": "none"}, "repeats": [{"of": "a calculation of effective masses", "report": ["Carrier masses, on the structure that our DFT code relaxed, by BoltzTraP2 on VASP's bands in r²SCAN without spin–orbit coupling, whose gap is 1.81 eV. They are averaged over the carriers in all of a band edge's valleys at 300 K, with one relaxation time. Below, k is in the reciprocal axes of the conventional cell.", "Electrons, whose edge lies at the zone-boundary point k = (0, 0, 0.5): 0.22 mₑ along b, 0.45 at 2° from a and 2.53 at 2° from the normal to the ab plane, with a harmonic mean of 0.42. Their density-of-states mass, with all bands and valleys, is 0.70 mₑ. At the edge's own wavevector, the next band lies 0.97 eV higher. Among the states within 0.1 eV of the edge, that vertical distance falls to about 0.58 eV.", "Holes, whose edge lies at the zone-boundary point k = (0, 0.5, 0): 0.30 mₑ at 3° from a, 1.44 along b and 2.06 at 3° from the normal to the ab plane, with a harmonic mean of 0.66. Their density-of-states mass, with all bands and valleys, is 1.11 mₑ. At the edge's own wavevector, the next band lies 1.67 eV lower. Among the states within 0.1 eV of the edge, that vertical distance falls to about 1.18 eV.", "Each run chooses its own uniform k-mesh, which here has 300 points, so part of any difference from another run may be the mesh's.", "The f projector that our DFT code uses for Tm was set by agreement with VASP, so the two codes aren't wholly independent here."], "run_times": {"this_calculation": ["BoltzTraP2, band interpolation and Boltzmann transport (8 atoms, 2 bands, 606 irreducible k-points): 6 s on 4 vCPUs (AMD EPYC)."]}}], "run_times": {"this_property": ["Our DFT code, r²SCAN single point with band energies (8 atoms, 54 k-points, bands at 91 k-points): 13 s on 4 vCPUs (Intel Xeon).", "Our DFT code, r²SCAN single point with band energies, 4 runs (8 atoms, 54 k-points): from 5 s (bands at 320 k-points) to 25 s (bands at 292 k-points) on 16 vCPUs, summing to 45 s.", "BoltzTraP2, band interpolation and Boltzmann transport (8 atoms, 2 bands, 599 irreducible k-points): 8 s on 4 vCPUs (AMD EPYC).", "Together these used 13 vCPU-minutes."]}}